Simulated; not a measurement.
{"formula": "Na6ZnF8", "space_group": "Fm-3m", "property": "elastic stiffness", "method": {"name": "r²SCAN, from the stresses under strains of about 1% with the atoms relaxed, at 0 K", "program": "dft", "known_error": "In our tests of r²SCAN on semiconductors and insulators without moments, the bulk modulus was typically 6% from the measured one (167 crystals), and the shear modulus 4%, mostly too high (57)."}, "notes": ["The constants are the independent ones, in Voigt's notation.", "The first three moduli are a polycrystal's, as Hill's means of Reuss's and Voigt's bounds, and they give the sound speeds and the Debye temperature. The hydrostatic bulk modulus is a single crystal's, in the limit of zero pressure. The minimum conductivity is Cahill's estimate of what vibrations alone would carry in the same solid fully disordered, at high temperature, and isn't the crystal's.", "An elastically stable crystal can still have unstable vibrations.", "The remaining notes are on the crystal's structure and ground state.", "The gap of a halide in r²SCAN is typically 25 to 35% too narrow, by our tests."], "values": {"bulk_modulus_GPa": 48.3, "shear_modulus_GPa": 30.0, "young_modulus_GPa": 74.6, "poisson_ratio": 0.24, "elastically_stable": true, "elastic_constants_GPa": {"C11": 97.1, "C12": 23.9, "C44": 26.3}, "density_g_per_cm3": 3.07, "hydrostatic_bulk_modulus_GPa": 48.3, "bulk_modulus_bounds_GPa": [48.3, 48.3], "shear_modulus_bounds_GPa": [29.6, 30.4], "universal_anisotropy_index": 0.14, "bulk_over_shear_modulus": 1.61, "young_moduli_along_x_y_z_GPa": [87.7, 87.7, 87.7], "linear_compressibilities_along_x_y_z_per_TPa": [6.9, 6.9, 6.9], "longitudinal_sound_speed_km_per_s": 5.36, "transverse_sound_speed_km_per_s": 3.13, "mean_sound_speed_km_per_s": 3.47, "debye_temperature_K": 441, "minimum_lattice_thermal_conductivity_W_per_m_K": 1.2}, "structure": {"cell": {"a": 9.162}, "sites": [["Na", "24d", 0, 0.25, 0.25], ["Zn", "4a", 0, 0, 0], ["F", "8c", 0.25, 0.25, 0.25], ["F", "24e", 0.2223, 0, 0]], "relaxed_in": "r²SCAN", "starting_structure": "a calculated one, made by putting other elements into a structure from the Materials Project or the Crystallography Open Database and relaxing it with the learned potential PET-OMat"}, "ground_state": {"method": "r²SCAN", "program": "dft", "energy_above_hull_meV_per_atom": 2, "magnetic_order": "none"}, "run_times": {"this_property": ["r²SCAN relaxation in a fixed cell for the elastic constants, 2 runs (15 atoms, 5×5×5 k-mesh): 8 s (3 steps) and 11 s (4 steps) on 16 vCPUs (Intel Xeon).", "r²SCAN relaxation in a fixed cell for the elastic constants (15 atoms, 5×5×5 k-mesh, 1 step): 10 s on 4 vCPUs (Intel Xeon).", "Together these used 5.7 vCPU-minutes."]}}